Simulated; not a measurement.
{"what": "Modifying a surface, as before an etch: added F, on bare GaN(10-10)", "coverage": "18 F atoms in the cell, which is 18.3 per nm², or 3 for each (1×1) cell of the unreconstructed face", "series": "The coverage changes, through 2, 4, 6, 8, 12 and 18 in the cell.", "method": "Plane-wave PAW DFT in our DFT code, with a smooth cutoff centred on 570 eV, a Γ-centred 2×2 mesh, a dipole correction, and Gaussian smearing of 0.02 eV, extrapolated to zero. Slabs and gases were relaxed in r²SCAN+rVV10. RPBE, rev-vdW-DF2 and HSE06 are single points on the r²SCAN+rVV10 structures and lattice, and of those only rev-vdW-DF2 has dispersion. The cell keeps the untreated lattice, so a modified layer can be strained. Energies have no zero-point, thermal or spin–orbit terms, and none is a barrier. Each slab's energy had a search for lower electronic states, spin-polarised ones included (a lighter one in HSE06). Each gas is the lowest of a few shapes, in each functional's own lowest spin, which needn't be the measured ground state.", "starting_surface": "Ga₄₈N₄₈, over 98.6 Å². The slab was cut from the bulk crystal, with 4 bilayers and a bare, relaxed back. The lowest 2 are held.", "search": "Basin hopping with short anneals, on the learned potentials PET-MAD-XS and PET-MAD-S (1.6), which have no spin, tried 20,627 structures, with the added atoms on the surface, in its bonds and beneath it. From the lowest, 400 more were tried on another learned potential. In at least one round the lowest there didn't count, as part of its layer had come off or stood too high. The lowest structures on like materials, at a neighbouring coverage (after a further search) and with other added elements were also tried here, first on a learned potential. The surface's own atoms could move, but none was added or lost. A structure didn't count if a molecule had come off, if two like added atoms had bonded, if one lay among the held atoms, or if it stood over 6 Å above the starting top. DFT calculated 20 of them and relaxed 8, with PET-MAD-S choosing the optimiser's steps. DFT ranked them without spin, apart from the few that had a search for lower states, and then tried 8 of the others again with spin. The lowest in this cell needn't be the real surface's form, nor one that it can reach.", "known_errors": "This surface's values haven't been checked against measurements. On elemental metals, r²SCAN+rVV10 overbound 14 measured adatoms by a mean 12% of their bonds (0.41 eV), and RPBE erred by 5%. Against nine measured enthalpies of reactions among main-group gases, the bare electronic energies were off by a mean 2% (0.16 eV) in r²SCAN+rVV10, 8% in RPBE, 5% in rev-vdW-DF2 and 2% in HSE06. Against four of tungsten's fluorides, which also lack spin–orbit coupling, r²SCAN+rVV10 overbound by a mean 7% (0.9 eV). Removal energies haven't been checked against measurements, and aren't etch rates. They can jump by several eV between coverages, with how well the hole heals. Of about 1,600 whose remaining atoms another calculation also reached, a fifth were over 10% lower with the rest in its lowest known form. RPBE's removal energies can be far below the others'. In one test each on Si, TiN and HfO₂, relaxing the slabs in RPBE at its own volume raised them by 1, 5 and 19% (up to 0.65 eV), which closed under a fifth of that difference. A second search, twice as hard and from another seed, ended over 0.05 eV a cell above or below the first in 3 of 78 plain overlayers, and in 33 of 76 rebuilt layers. Those 33 differed by a median 3% of the mean reaction energy (0.04 eV), and four by over 10%. On the same structures and one k-point, VASP differed from our DFT code by a mean 0.7% in both 173 reaction energies (0.01 eV) and 100 removal energies (0.03 eV). Lower structures can still have been missed. A rebuilt layer's shift of levels depends on the structure that its search ended in, which all the methods share. In 76 such layers a second search moved it by a mean 22% (0.24 eV) in r²SCAN+rVV10, and by up to 2 eV, with a change of sign. It moved 78 plain overlayers' shifts by a mean 4%, and seven of those by 0.05 to 0.5 eV.", "lowest_structure_in_r²SCAN+rVV10": "Back bonds broken in the cell: 21. Added atoms that lie beneath a neighbour: 3. Atoms other than H, N, O, S and halogens that lie over 1.2 Å from the starting places that they best match: 4 Ga (up to 4.3 Å; 3 lifted by over 1.5 Å, and at most 2.2). New bonds among the surface's own atoms: 5 N–N and 2 Ga–N. Formed, and still on the surface: 1 N₃ and 1 N₄.", "reaction_energies_eV (negative is downhill)": [{"reaction": "1/2 F₂(g) → F(surface)", "mean_from_the_starting_surface": {"r²SCAN+rVV10": -3.33, "RPBE": -2.84, "rev-vdW-DF2": -3.09, "HSE06": -3.14}, "methods_on_its_sign": "they agree", "mean_from_12_to_18_in_the_cell": {"r²SCAN+rVV10": -3.05, "RPBE": -2.39, "rev-vdW-DF2": -2.76, "HSE06": -2.78}}, {"reaction": "F(g) → F(surface)", "mean_from_the_starting_surface": {"r²SCAN+rVV10": -4.19, "RPBE": -3.82, "rev-vdW-DF2": -4.26, "HSE06": -3.91}, "methods_on_its_sign": "they agree"}, {"reaction": "HF(g) → F(surface) + 1/2 H₂(g)", "mean_from_the_starting_surface": {"r²SCAN+rVV10": -0.51, "RPBE": -0.14, "rev-vdW-DF2": -0.37, "HSE06": -0.23}, "methods_on_its_sign": "they agree"}], "taking_off_an_atom": {"about": "The energy to take one atom of the surface into the gas, alone or with ligands from within 5 Å. PET-MAD-S ranked up to 12 unlike atoms that have enough within that reach, mostly with only their own and the nearest others, and DFT relaxed what the easiest of those left behind. That had no further search, so each value is an upper bound on its reaction's energy in this cell. A lone atom was taken from a modified site. Bonds and moves are net changes, since a like atom can drop into the hole. Only these products were tried.", "from_this_surface": [{"leaves_as": "GaF₃(g)", "its_unpaired_electrons_in_r²SCAN+rVV10": 0, "energy_eV": {"r²SCAN+rVV10": 3.12, "RPBE": 1.24, "rev-vdW-DF2": 2.45, "HSE06": 2.26}, "methods_on_the_sign": "they agree", "bonds_cut": {"Ga–N": 1, "Ga–F": 2}, "net_bonds_gained_by_the_rest": {"Ga–N": 1}, "its_ligands": "It had 3 of its 3 ligands already.", "atoms_tried": 6, "largest_move_of_the_rest_Å": 0.4}]}, "the_modified_layer": {"about": "All in r²SCAN+rVV10, as means over each group. For the surface's own atoms, two numbers are the values before and after the modification. Bonds are judged by distance. A back bond joins two of the starting surface's atoms, other than H and terminal groups, and counts as broken once it's 25% longer, its N is within 1.2 Å of another, or another atom has gone into it. ICOHP (more negative for a stronger covalent bond, and not a bond energy) and the bond order ICOBI come from our DFT code's own, still provisional projection, and compare only between bonds of the same elements. Bader's charges are left out where their basins are in doubt. Löwdin's depend on the projection, and show only trends.", "added_atoms": [{"atoms": "12 F, bonded to 2 Ga", "height_over_those_Å": 0.51, "Bader_charge_e": -0.76, "Löwdin_charge_e": -0.43, "F–Ga": {"length_Å": 1.933, "range_Å": [1.8, 2.09], "ICOHP_eV": -4.38, "ICOBI": 0.38}}, {"atoms": "3 F, bonded to 2 Ga, with at least one of those over 0.6 Å above it", "height_over_those_Å": 0.33, "Bader_charge_e": -0.78, "Löwdin_charge_e": -0.44, "F–Ga": {"length_Å": 1.935, "range_Å": [1.87, 2.0], "ICOHP_eV": -4.28, "ICOBI": 0.36}}, {"atoms": "3 F, bonded to 1 Ga", "height_over_those_Å": 1.43, "Bader_charge_e": -0.7, "Löwdin_charge_e": -0.47, "F–Ga": {"length_Å": 1.719, "ICOHP_eV": -7.68, "ICOBI": 0.75}}], "lowest_and_highest_added_atom_over_the_starting_top_Å": [-1.21, 3.53], "mean_distance_to_the_nearest_like_added_atom_Å": {"F": 2.53}, "the_surface's_atoms": [{"atoms": "5 Ga, bonded to 1 F of the added atoms", "rise_Å": -0.08, "Bader_charge_e": [1.65, 1.76], "change_of_Löwdin_charge_e": 0.13, "back_bonds_an_atom": {"before": 4.0, "kept": 3.0, "broken": 1.0}, "kept_back_bonds": {"to": "N", "length_Å": [1.931, 1.909], "ICOHP_eV": [-5.91, -6.13], "ICOBI": [0.691, 0.705]}}, {"atoms": "1 Ga, bonded to 2 F of the added atoms", "rise_Å": 0.72, "Bader_charge_e": [1.55, 1.87], "change_of_Löwdin_charge_e": 0.17, "back_bonds_an_atom": {"before": 3.0, "kept": 2.0, "broken": 1.0}, "kept_back_bonds": {"to": "N", "length_Å": [1.852, 1.887], "ICOHP_eV": [-6.98, -6.47], "ICOBI": [0.903, 0.746]}}, {"atoms": "5 Ga, bonded to 3 F of the added atoms", "rise_Å": 0.25, "Bader_charge_e": [1.63, 1.93], "change_of_Löwdin_charge_e": 0.23, "back_bonds_an_atom": {"before": 3.6, "kept": 2.2, "broken": 1.4}, "kept_back_bonds": {"to": "N", "length_Å": [1.911, 1.959], "ICOHP_eV": [-6.15, -5.54], "ICOBI": [0.752, 0.633]}}, {"atoms": "1 lifted Ga, bonded to 3 F of the added atoms", "rise_Å": 2.0, "Bader_charge_e": [1.55, 2.01], "change_of_Löwdin_charge_e": 0.43, "back_bonds_an_atom": {"before": 3.0, "kept": 0.0, "broken": 3.0, "new": {"N": 1.0}}}, {"atoms": "2 lifted Ga, bonded to 4 F of the added atoms", "rise_Å": 2.13, "Bader_charge_e": [1.55, 2.04], "change_of_Löwdin_charge_e": 0.39, "back_bonds_an_atom": {"before": 3.0, "kept": 0.5, "broken": 2.5, "new": {"N": 0.5}}, "kept_back_bonds": {"to": "N", "length_Å": [1.809, 1.868], "ICOHP_eV": [-7.83, -6.16], "ICOBI": [1.062, 0.711]}}], "broken_back_bonds_in_the_cell": 21}, "levels_eV": {"about": "The edges are the highest filled and lowest empty levels on the mesh, from the vacuum over the top face. The whole slab's are often states of its untreated back, so the upper half's take only levels with a third or more of their weight above about the starting slab's middle, and can jump by 1 eV or more as a level crosses that share. They are a thin slab's, which may be surface states, and aren't the bulk's ionisation energy or electron affinity.", "edges": {"r²SCAN+rVV10": {"before": {"whole_slab": [-5.87, -3.91], "upper_half": [-5.87, -3.91]}, "after": {"whole_slab": [-7.94, -6.45], "upper_half": [-7.94, -5.29]}}, "HSE06": {"before": {"whole_slab": [-6.27, -3.46], "upper_half": [-6.27, -3.46]}, "after": {"whole_slab": [-8.59, -6.2], "upper_half": [-8.59, -4.98]}}}, "rise_of_the_vacuum_level_over_the_held_atoms'_potential": {"r²SCAN+rVV10": 2.71, "RPBE": 2.72, "rev-vdW-DF2": 2.6, "HSE06": 2.92}}, "other_structures": {"others_that_r²SCAN+rVV10_relaxed_to_within_0.01_to_0.2_eV_a_cell": 0}, "structure": {"about": "Relaxed in r²SCAN+rVV10, in Cartesian Å, and without its 48 deepest atoms.", "cell": [[10.845, 0.0, 0.0], [-4.937, 9.095, 0.0], [0.0, 0.0, 29.0]], "added": ["F 6.85 3.05 14.66", "F 4.54 7.87 14.45", "F 0.35 5.50 14.09", "F -2.74 5.07 13.40", "F -0.96 3.17 13.19", "F 8.61 1.07 12.81", "F -3.93 7.31 12.74", "F 5.51 5.05 12.67", "F -1.24 7.20 12.66", "F 5.38 2.40 12.43", "F 2.37 7.83 12.31", "F 4.87 0.80 10.49", "F 3.98 3.00 10.44", "F 1.09 7.45 10.11", "F 5.01 5.10 10.07", "F -1.23 7.77 10.01", "F 7.44 0.30 10.00", "F 1.66 2.94 9.92"], "others": ["N 2.41 0.89 14.40", "N 1.89 0.91 13.40", "Ga 6.76 3.62 13.04", "Ga -0.93 5.15 12.98", "Ga 4.04 8.37 12.89", "N 2.78 4.18 12.80", "N 1.19 1.04 12.36", "N 2.60 4.83 11.90", "Ga 9.23 2.47 11.61", "Ga -2.53 7.61 11.47", "Ga 5.85 6.33 11.40", "N 7.47 3.28 11.27", "N 1.78 0.34 11.20", "N 4.73 7.83 11.19", "N -0.85 4.84 11.14", "N 2.38 5.49 10.88", "Ga 5.87 2.45 10.55", "Ga 3.00 7.44 10.40", "N -3.45 6.36 10.30", "Ga 0.53 5.63 10.26", "Ga -2.50 4.69 10.25", "Ga 10.79 0.07 10.25", "Ga 2.96 1.46 10.19", "N -0.86 1.70 10.16", "N 5.94 2.44 8.50", "Ga -1.25 2.31 8.47", "N 3.39 7.04 8.46", "Ga -3.71 6.84 8.44", "N 8.66 4.03 8.43", "N -4.63 8.54 8.43", "N 0.64 5.42 8.35", "N 3.08 0.98 8.34", "Ga 4.34 5.38 8.32", "Ga 6.85 0.77 8.28", "Ga -0.95 8.38 8.26", "Ga 1.55 3.74 8.23", "Ga 6.97 3.79 7.54", "Ga 4.25 2.29 7.53", "Ga 1.71 6.81 7.53", "Ga 4.51 8.36 7.52", "N 3.30 3.99 7.50", "Ga -1.10 5.30 7.49", "N 0.79 8.52 7.49", "Ga 1.35 0.76 7.49", "N 6.05 5.52 7.48", "N -2.02 7.02 7.46", "N 8.54 0.97 7.44", "N 0.43 2.45 7.43"]}, "run_times": ["r²SCAN+rVV10 relaxation of the starting surface in our DFT code, with other functionals' single points (96 atoms): 776 s on 16 vCPUs (AMD EPYC).", "r²SCAN+rVV10 relaxations of a gas in our DFT code, with other functionals' single points, 5 runs (1 to 4 atoms): 29 to 1,851 s each on 8 vCPUs (AMD EPYC, Intel Xeon).", "relaxations with the treatment undone, on the learned potential PET-MAD-S (1.6): 23 s on 16 vCPUs (AMD EPYC 9755).", "HSE06 single points in our DFT code, from r²SCAN+rVV10's states, 2 runs (96 to 114 atoms): 29 to 75 s each on one H100.", "basin hopping on the learned potentials PET-MAD-XS and PET-MAD-S (1.6), 4 runs (114 atoms): 3,145 to 5,695 s each on 16 vCPUs (AMD EPYC, Intel Xeon).", "random changes to structures, with no calculation, 2 runs: 8 to 11 s each on 4 vCPUs (AMD EPYC, Intel Xeon).", "relaxations with a learned potential, and not DFT, 5 runs (114 atoms): 2 to 41 s each on one shared H100.", "r²SCAN+rVV10 relaxations of a coverage's candidates in our DFT code, with other functionals' single points, 2 runs (114 atoms): 1,759 to 3,198 s each on 16 vCPUs (AMD EPYC, Intel Xeon 6975P-C).", "r²SCAN+rVV10 relaxations of the surfaces that products leave behind, in our DFT code, with other functionals' single points (110 atoms): 1,142 s on 16 vCPUs (AMD EPYC)."]}